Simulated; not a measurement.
{"formula": "YNiSb", "space_group": "F-43m", "property": "point defect", "of": {"defect": "O on Sb's site"}, "method": {"name": "HSE06 supercell at one k-point, with the atoms held where r²SCAN left them after a search in PBEsol, and corrected for its size", "program": "VASP 6.6.1, with our DFT code for the band gap and the permittivities, our DFT code for the step to the valence-band top, and pydefect 0.10.1 for the correction", "known_error": "Twenty donors' levels were 0.13 eV from measured ones on average, but the eight deeper than 0.1 eV were 0.3 off and the worst 1.2. Any check of this hybrid's levels against measurement, here or in the notes, used r²SCAN's step from the supercell's highest filled level to the valence-band top. None was repeated with the hybrid's own step, which is used here. That step is calculated in our DFT code, and is taken to be the same in VASP."}, "notes": ["Charges from +1 to −1 were calculated, in a supercell of 48 atoms whose images lie 11.0 Å apart. There, at one mean-value k-point, away from Γ, VASP relaxed eleven defect structures with PBEsol, and then, with r²SCAN, the best at each charge that the defect held. A relaxation stops, often at its first step in the second functional, once it is predicted to gain under 4 meV more in the first or 8 meV in the second, and that gain is counted. One that runs out of steps may have up to 50 meV left. The size correction (after Kumagai and Oba) uses a static permittivity of 19.7."], "caution": "Some of these results are doubtful; see the notes after them.", "values": {"host_band_gap_eV": 0.44, "stable_charges": [0], "further_charges_may_be_stable": true, "transition_levels": []}, "structure": {"cell": {"a": 6.33}, "sites": [["Y", "4a", 0, 0, 0], ["Ni", "4c", 0.25, 0.25, 0.25], ["Sb", "4b", 0.5, 0.5, 0.5]], "relaxed_in": "r²SCAN", "starting_structure": "a measured one from the Crystallography Open Database"}, "ground_state": {"method": "r²SCAN", "program": "our DFT code", "energy_above_hull_meV_per_atom": 0, "magnetic_order": "none"}, "notes_on_the_results": {"notes": ["VASP then ran HSE06 on two of the defect's structures and on the perfect cell, with the atoms held. Those are the states that were stable in r²SCAN or might become so, and the hybrid hasn't tested any other charge. The valence-band top is the perfect cell's highest level, moved by HSE06's own step from its k-point to the true top, and the gap of 0.4 eV is HSE06's by our DFT code. These values leave out spin–orbit coupling, which narrows the ground state's gap by 0.04 eV. The step from the perfect cell's highest filled level to the valence-band top is 0.62 eV, by two HSE06 runs in our DFT code on r²SCAN's structures: the perfect supercell at its one k-point, and the crystal's own cell on a k-mesh. Having only one k-point shifts that level, usually downwards through the exact exchange, and counting the step from it cancels that error.", "The defect is neutral at every Fermi level, with no level found in the gap. No positive state was found to be stable in the gap (though +1 misses by under 0.01 eV). No negative state was found to be stable in the gap.", "Counting from the valence-band top, the study from r²SCAN's energies, in the same gap, has (+1/0) at 0.11 eV.", "At a charge of 0, with one unpaired electron and 62% of the atoms' spin on four Y, it has 3 Y at 2.24 Å and 1 Ni at 2.93 Å, where Sb had 4 Ni at 2.74 Å and 6 Y at 3.17 Å (of which 3 Y are now 4.05 to 4.08 Å away and 3 Ni are now 2.99 to 4.25 Å away), and lies 1.3 Å off the site.", "At a charge of −1 the extra electrons spread widely from each of the search's usual starting structures that settled in PBEsol, whose conduction band lies too low. So four distorted starting structures were relaxed again at a k-point where that band lies 0.52 eV higher. None gave a settled structure with those electrons localised in the gap. A DX centre isn't ruled out.", "In our runs such a defect very seldom keeps an odd electron at every Fermi level, so another stable charge and its level may well have been missed. Only the nearest neighbours are listed, so longer bonds may be left out.", "The remaining notes are on the crystal's structure and ground state.", "Without spin–orbit coupling, a narrow gap in r²SCAN of a compound of Sb, Te, Hg or Tl can be too wide as well as too narrow."]}, "run_times": {"this_property": ["Our DFT code, r²SCAN single point (3 atoms, 5×5×5 k-mesh): 6 s on 4 vCPUs (AMD EPYC).", "Our DFT code, HSE06 single point with band energies (3 atoms, 6×6×6 k-mesh, bands at 1 k-point): 15 s on 16 vCPUs (AMD EPYC).", "Our DFT code, r²SCAN single point with band energies (3 atoms, 7×7×7 k-mesh, bands at 4 k-points): 5 s on 4 vCPUs (AMD EPYC).", "Our DFT code, r²SCAN DFPT Γ-point phonons, permittivity and Born charges with their ground state (3 atoms, 7×7×7 k-mesh, further k-points of its own for the field's response): 22 s on 4 vCPUs (AMD EPYC).", "pydefect, finite-size charge corrections, 11 runs: 2 to 3 s each on 4 vCPUs (AMD EPYC), summing to 24 s.", "Our DFT code, HSE06 single point of the perfect supercell for the step to the valence-band top (48 atoms, 1 k-point): 34 s on 16 vCPUs (Intel Xeon).", "Our DFT code, HSE06 single point with band edges for the step to the valence-band top (3 atoms, 392 k-points): 17 s on 16 vCPUs (Intel Xeon).", "Its runs, timed or not, include those on the perfect crystal, and the semilocal search for the defect's structures."]}}